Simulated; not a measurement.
{"formula": "LaPtIn3", "space_group": "I4mm", "property": "relaxed structure and formation energy", "method": {"name": "r²SCAN", "program": "dft", "known_error": "On alloys and other crystals with few anions or none in our tests, it missed measured formation enthalpies by 0.05 eV per atom and volumes by 1.5% on average. Its competing phases and elements may have used any of our builds. Put on one zero, their energies agreed within 0.13 meV per atom in nine of ten, but about one magnetic run in fifty ended in another state."}, "notes": ["The values with spin–orbit coupling rest on a further run, with no atom moved. All the others leave it out.", "The hull is built from a list of measured and predicted phases of these elements, in the same method. Most of those were relaxed by a learned potential and then loosely by DFT, which in a few left the potential's cell as it was.", "In our tests the cohesive energies of 22 transition metals missed by 0.4 eV per atom on average, and a compound carries its elements' errors in proportion.", "The states at the Fermi level are averaged over about 0.1 eV.", "A label such as In1 counts that element's sites, in the structure's order.", "The formation energy is relative to double hcp La, fcc Pt and tetragonal In."], "values": {"formation_energy_eV_per_atom": -0.744, "energy_above_hull_meV_per_atom": 34, "cohesive_energy_eV_per_atom": 4.11, "band_gap_eV": 0.0, "states_at_fermi_level_per_eV_per_atom": 0.47, "unenhanced_sommerfeld_coefficient_mJ_per_K2_per_mol_of_atoms": 1.1, "density_g_per_cm3": 9.06, "volume_Å3_per_atom": 24.86, "magnetic_order": "none", "formation_energy_with_spin_orbit_eV_per_atom": -0.738, "band_gap_with_spin_orbit_eV": 0.0, "states_at_fermi_level_with_spin_orbit_per_eV_per_atom": 0.48, "dimensions_of_bonding": 3, "is_polar": true, "nearest_neighbours_Å": {"Pt–In": 2.6, "La–In": 3.46}, "neighbours": {"La": "12 In (4 at 3.46, 4 at 3.62 and 4 at 3.92 Å) and 4 Pt at 3.48 Å", "Pt": "5 In (1 at 2.60 and 4 at 2.72 Å) and 4 La at 3.48 Å", "In1": "1 Pt at 2.60 Å, 4 In at 2.97 Å and 4 La at 3.46 Å", "In2": "2 Pt at 2.72 Å, 6 In (2 at 2.97 and 4 at 3.22 Å) and 4 La (2 at 3.62 and 2 at 3.92 Å) [distorted cuboctahedron]"}, "lowest_mixture_of_other_formulas": [{"formula": "LaPtIn4", "space_group": "Cmcm", "share_of_atoms": 0.8, "formation_energy_eV_per_atom": -0.697, "structure_is_by_analogy": true}, {"formula": "LaPtIn", "space_group": "P-62m", "share_of_atoms": 0.2, "formation_energy_eV_per_atom": -1.104, "structure_is_from": "the Materials Project"}], "energy_above_that_mixture_meV_per_atom": 34}, "structure": {"cell": {"a": 4.547, "c": 12.023}, "sites": [["La", "2a", 0, 0, 0], ["Pt", "2a", 0, 0, 0.3895], ["In", "2a", 0, 0, 0.606], ["In", "4b", 0, 0.5, 0.2656]], "relaxed_in": "r²SCAN", "before_relaxation": {"source": "a calculated one from the Open Quantum Materials Database", "space_group": "I4mm", "cell": {"a": 4.648, "c": 11.667}, "sites": [["La", "2a", 0, 0, 0], ["Pt", "2a", 0, 0, 0.37], ["In", "2a", 0, 0, 0.5925], ["In", "4b", 0, 0.5, 0.2532]]}}, "notes_on_the_results": {"notes": ["DFT reaches this structure both by itself and after a learned potential has taken the relaxation's first steps. No distortion of lower symmetry was looked for, except any that an order of spins or orbitals brings, so the crystal may be unstable against one.", "Another structure of this formula, one built by analogy with a form of SmPtIn₃, in space group Pm-3n, lies 24 meV per atom below the crystal. That structure has a formation energy of −0.769 eV per atom and 24.0 Å³ per atom, and is listed with 40 atoms in its primitive cell. On its own mesh of k-points, that structure's gap is zero in r²SCAN.", "No lower state came from starting with parallel or opposed spins."]}, "run_times": {"relaxation_and_ground_state": ["The learned potential PET-MAD, first guess at the structure, which DFT may not use (5 atoms): 20 s on 4 vCPUs (AMD EPYC).", "r²SCAN single point, 20 runs: from 6 s (5 atoms, 288 k-points, light settings) to 52 s (10 atoms, 128 k-points, spin-polarised, light settings) on 4 vCPUs (Intel Xeon), summing to 6.2 min.", "r²SCAN single point, 2 runs (10 atoms, 144 k-points, spin-polarised, light settings): 10 to 12 s each on 16 vCPUs.", "r²SCAN relaxation, 3 runs (5 atoms): from 14 s (128 k-points, 4 steps) to 28 s (288 k-points, 5 steps) on 4 vCPUs (Intel Xeon), summing to 62 s.", "r²SCAN relaxation (5 atoms, 864 k-points, 6 steps): 12 s on 16 vCPUs (Intel Xeon).", "r²SCAN single point with band energies (5 atoms, 400 k-points, bands at 153 k-points): 33 s on 4 vCPUs (Intel Xeon).", "r²SCAN single point with density of states (5 atoms, 147 k-points, 1,176-point k-mesh for the density of states): 17 s on 4 vCPUs (Intel Xeon).", "r²SCAN+SOC single point with density of states (5 atoms, 147 k-points, 1,176-point k-mesh for the density of states): 19 s on 16 vCPUs (Intel Xeon).", "Together these used 48 vCPU-minutes."]}}